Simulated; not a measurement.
{"formula": "K2MnBr4Cl2", "space_group": "C2/m", "property": "orbital make-up of the electronic states", "method": {"name": "r²SCAN+U+rVV10 (U = 1.7 eV on Mn), with Löwdin's projections of the states", "program": "our DFT code", "known_error": "In our tests on eleven compounds of Cr to Ni, VASP's U, which acts on other orbitals than our DFT code's, gave the d states 1 to 9 points more of the valence edge, in one made the lowest empty state another band's, and moved the d states' centre up by up to 0.4 eV and the anion's p down by up to 0.6 in the five where those were compared, while another choice of orbitals often changes a share by 10 to 60% of itself."}, "notes": ["Our DFT code projects the states on free atoms' orbitals, made orthogonal by Löwdin's method, and our own script averages over energy, so counts and shares are approximate.", "A shell's centre is the mean energy of the middle 80% of its filled states, over all its element's atoms, and its marks are the means around their 10% and 90% points. Its count includes its share of the bonds, so a formally empty shell has one too.", "Energies are from the valence-band top, and states are counted down to −12 eV, or −17 for K 3p, Br 4p and Cl 3p. A shell may have gaps between its marks, so its centre is a mean and needn't be a level. Weight in a distant band can pull a mark far out, and the centre too.", "The U lowers the filled states of the shell that it acts on and raises the empty ones, so these figures depend on its size.", "The shares of the highest filled and the lowest empty state are means over any states that are degenerate with them. Those within 0.3 eV can differ, since a flatter band nearby can outweigh that state.", "The rest of the states lies in shells that aren't named, such as most elements' outer s, or in no orbital, as between the atoms. Most metals' empty p shells aren't projected on, so their neighbours' counts and shares take in part of that weight.", "These states are calculated without spin–orbit coupling, which would split Br 4p.", "The remaining notes are on the crystal's structure and ground state.", "In our tests on five chlorides and bromides, the gap in r²SCAN with a U was up to 1.5 eV too narrow.", "r²SCAN+U+rVV10 can choose the wrong magnetic order, or give one to a crystal that really has none."], "structure": {"cell": {"a": 12.07, "b": 7.119, "c": 7.27, "beta": 127.26}, "sites": [["K", "4i", 0.2483, 0, 0.7691], ["Mn", "2a", 0, 0, 0], ["Br", "8j", 0.0234, 0.2446, 0.2638], ["Cl", "4i", 0.2357, 0, 0.1958]], "relaxed_in": "r²SCAN+U+rVV10 (U = 1.7 eV on Mn)", "starting_structure": "a calculated one, made by putting other elements into a structure from the Materials Project or the Crystallography Open Database and relaxing it with the learned potential PET-OMat"}, "values": {"filled_shells": {"K 3p": {"electrons_per_atom": 6.0, "centre_eV": -12.15, "lower_mark_eV": -12.2, "upper_mark_eV": -12.1}, "Mn 3d": {"electrons_per_atom": 5.1, "centre_eV": -4.14, "lower_mark_eV": -4.8, "upper_mark_eV": -2.1}, "Br 4p": {"electrons_per_atom": 5.4, "centre_eV": -1.65, "lower_mark_eV": -3.5, "upper_mark_eV": -0.5}, "Cl 3p": {"electrons_per_atom": 5.5, "centre_eV": -2.18, "lower_mark_eV": -4.0, "upper_mark_eV": -0.7}}, "shares_within_0.3_eV_of_the_valence_band_top_percent": {"Br 4p": 97, "Cl 3p": 2}, "shares_within_0.3_eV_of_the_conduction_band_bottom_percent": {"Br 4p": 56, "Mn 3d": 29, "Cl 3p": 13, "the rest": 2}, "shares_of_the_highest_filled_state_percent": {"Br 4p": 100}, "shares_of_the_lowest_empty_state_percent": {"Br 4p": 64, "Mn 3d": 28, "Cl 3p": 6, "the rest": 2}}, "ground_state": {"method": "r²SCAN+U+rVV10", "program": "our DFT code", "energy_above_hull_meV_per_atom": 60, "magnetic_order": "antiferromagnetic"}, "notes_on_the_results": {"notes": ["The highest energy at which K 3p holds most of the states is −12.05 eV, and the next band begins 7.15 eV above that."]}, "run_times": {"this_property": ["Our DFT code, r²SCAN+U+rVV10 single point with density of states (18 atoms, 75 k-points, 405-point k-mesh for the density of states, spin-polarised): 2.8 min on 16 vCPUs (Intel Xeon)."]}}